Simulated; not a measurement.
{"film": "organosilicate glass (SiCOH) with two methyl groups to three Si", "gas": "CH₃OH", "bond": "Si–O", "reaction": "Si–O + CH₃OH → Si–OCH₃ + H–O", "method": "Plane-wave PAW DFT in VASP 6.6.1, at Γ, in fixed periodic cells with one molecule and no spin. The learned potential PET-MAD, with D3(BJ), proposed paths from each bond's roomiest sides, chose the bonds that DFT repeats, and chose the optimiser's steps. r²SCAN+rVV10 converged every minimum and saddle on its own forces at 400 eV, and relaxed down both sides of each saddle. Vibrations, and the energies that an outcome or a doubt quotes, are also at those settings. The other energies are single points at those structures, at 600 eV and with harder PAW datasets for most non-metals, in r²SCAN+rVV10, r²SCAN, rev-vdW-DF2 and PBE0-D3(BJ), of which the last three may prefer other structures. The top and the products were also tried as a triplet and with opposed spins, in r²SCAN+rVV10.", "cells": "The film is modelled by 5 periodic cells, with no surface, which were chosen from 12 for a low energy and a wide gap. Each was built from chosen groups, with no dangling bond, by Wooten, Winer and Weaire's bond switching on our own rough springs, at a chosen 1.45 g/cm³, so its chemistry is assumed, and a deposited film has more defects. The learned potential PET-MAD-S 1.6 then relaxed each, with or without a brief anneal, and kept whichever of 50 or more local disturbances lowered it, and r²SCAN+rVV10 relaxed it to zero stress. This record uses 3 of them, with their atoms relaxed again in VASP.", "atoms_in_a_cell": {"Si": 27, "C": 18, "O": 45, "H": 54}, "check_against_measurements": "These reactions missed our check against the literature, which is thin, and covers only H₂O and H₂ at Si–O, Ge–O, Si–Si and Si–N. With zero-point energies, r²SCAN+rVV10's lowest energies of reaction were 0.5 to 1.6 eV under four measured enthalpies, in silica, a sodium silicate and amorphous silicon, with one sign right. That mean error of 1.1 eV, or 530% of their size, misses both our first mark of 35% and the looser 0.3 eV that replaced it. Looking afterwards, we found each measured value between our lowest and typical ones, so these quickly made cells' most strained bonds are probably weaker than those that such measurements see. Only two of three measured orders were right, as H₂ came out harder to free from silicon than from its nitride. Two barriers met their mark of 25% on average, which says little: H₂'s release from silicon was 36% too high, and SiO₂'s typical barrier for H₂O matched a value that a model only extrapolates from the growth of cracks.", "known_errors": "In 14 such reactions of small molecules, all four functionals put the top too low against CCSD(T), by 0.16 to 0.23 eV on average (12 to 18%). So their agreement doesn't bound the error, and a rate may be 10³ to 10⁴ times too high at 25 °C, though tunnelling would raise the true one. Their energies of reaction were 0.03 to 0.05 eV off (4 to 8%). At 26 bonds in films, none of them a sulphide or selenide, our second DFT code agreed in r²SCAN+rVV10 to about 0.01 eV (1 to 2%). So did a 2×2×2 mesh, but for In₂O₃ and silicon's Si–Si, where it was 0.05 to 0.08 eV higher (3 to 13%). The search can miss the molecule's lowest pose near a bond, which leaves a barrier too low. The rest is by the learned potential. In a cell twice as wide, tops moved by 0.05 eV on average (3%) and products by 0.08 eV (13%), mostly down. The choice of random bonds leaves a typical value unsure by about 0.2 eV (11% of a top, and 27% of an energy of reaction), and a lowest value depends on these cells' few most strained bonds. In eight cases of silicon's compounds with no metal, a search with twice the effort moved no lowest or median top or energy of reaction by over 0.07 eV (7% of their mean size).", "definitions": "The molecule H–Y splits across one of the film's bonds M–X, to give M–Y and X–H. Here M is Si, X is O, and Y is the molecule's O. Energies over the free gas include the strain of making room in a cell of fixed volume, which a surface would spare, and which can outweigh the bonds' own energies in a dense film or for a large molecule. The molecule reacts alone, inside the film. A second molecule, a surface, a charge or a radical can lower the barrier greatly. Other reactions, as where H goes to an atom that isn't bonded to M, weren't searched, and may be easier or end lower. These products too may lie lower once they have moved further apart. The top is the path's highest saddle, and the barrier counts from the lowest minimum found before it, which is usually the intact molecule near the bond or bound to M. Its way through the film to that minimum isn't included, and may be the slower step. The potential also proposed other forms of the molecule and of the products near the path's two ends, and the ways between those and the path weren't followed. The energy of reaction is that of the products' lowest form found. Where the film relaxed lower once the gas was taken away, energies count from that. Rates are for one bond, by harmonic transition-state theory, with no tunnelling or back reaction. Only the molecule, M, X and X's own H vibrate, none more softly than 60 cm⁻¹. A prefactor goes with the barrier as given, and so holds the zero-point term. The rate at 1 bar is the rate once there times the chance that a molecule is there, in equilibrium with an ideal gas, and free energies have each gas at 1 bar. The film needn't last at these temperatures.", "search": "The cells have 270 such bonds. The potential searched 24 at random, and 24 more whose tops or products were their cell's lowest in a quicker look at the rest. At the random ones it found a saddle at 24. Those counts aren't DFT's.", "summary_eV": {"the lowest top over the free gas": {"r²SCAN+rVV10": 0.7, "r²SCAN": 1.03, "rev-vdW-DF2": 0.7, "PBE0-D3(BJ)": 0.8}, "the barrier at the bond with the lowest top": {"r²SCAN+rVV10": 1.28, "r²SCAN": 1.27, "rev-vdW-DF2": 1.18, "PBE0-D3(BJ)": 1.3}, "the lowest energy of reaction": {"r²SCAN+rVV10": -0.57, "r²SCAN": -0.27, "rev-vdW-DF2": -0.48, "PBE0-D3(BJ)": -0.51}, "a typical top over the free gas": {"r²SCAN+rVV10": 1.29, "r²SCAN": 1.64, "rev-vdW-DF2": 1.28, "PBE0-D3(BJ)": 1.4, "note": "It's over 3 bonds."}, "a typical barrier": {"r²SCAN+rVV10": 1.79, "r²SCAN": 1.83, "rev-vdW-DF2": 1.72, "PBE0-D3(BJ)": 1.85, "note": "It's over 3 bonds."}, "a typical energy of reaction": {"r²SCAN+rVV10": 0.07, "r²SCAN": 0.42, "rev-vdW-DF2": 0.17, "PBE0-D3(BJ)": 0.14, "note": "It's over 3 bonds."}}, "methods_agree_on": {"the sign of the lowest energy of reaction": true, "the sign of a typical energy of reaction": true, "the order of the bonds' tops": true, "the order of their energies of reaction": true}, "bonds": [{"cell": 1, "atoms_M_and_X": [2, 87], "chosen_for": "being typical", "outcome": "The path has one saddle. The barrier counts from another minimum of the molecule's, which lies 0.06 eV under the path's start.", "over_the_free_gas_and_the_bare_film_eV": {"before the top": {"r²SCAN+rVV10": -0.41, "r²SCAN": -0.12, "rev-vdW-DF2": -0.35, "PBE0-D3(BJ)": -0.37}, "top": {"r²SCAN+rVV10": 1.26, "r²SCAN": 1.59, "rev-vdW-DF2": 1.28, "PBE0-D3(BJ)": 1.36}, "products": {"r²SCAN+rVV10": 0.16, "r²SCAN": 0.48, "rev-vdW-DF2": 0.24, "PBE0-D3(BJ)": 0.23}}, "barrier_eV": {"r²SCAN+rVV10": 1.67, "r²SCAN": 1.72, "rev-vdW-DF2": 1.63, "PBE0-D3(BJ)": 1.73}, "r²SCAN+rVV10": {"zero-point_energies_to_add_eV": {"before the top": 0.05, "top": -0.03, "products": 0.06}, "top's_imaginary_wavenumber_with_the_rest_of_the_film_held_per_cm": 201, "bare_film": {"M's_neighbours_Å": "O 1.62, O 1.63, O 1.63, C 1.83", "X's_neighbours_Å": "Si 1.62, Si 1.62", "angles_at_X_from_M_degrees": [150], "distances_Å": {"M–X": 1.62}, "Bader_charges": {"M": 3.16, "X": -1.64}, "gap_at_Γ_eV": {"r²SCAN+rVV10": 6.13, "PBE0-D3(BJ)": 7.91}}, "before the top": {"distances_Å": {"M–X": 1.62, "M–Y": 5.77, "Y–H": 0.97, "X–H": 6.95}, "Bader_charges": {"M": 3.15, "X": -1.64, "Y": -1.19, "H": 0.62}, "Y's_neighbours_Å": "H 0.97, C 1.43", "gap_at_Γ_eV": {"r²SCAN+rVV10": 5.6, "PBE0-D3(BJ)": 7.65}}, "top": {"distances_Å": {"M–X": 1.85, "M–Y": 1.82, "Y–H": 1.35, "X–H": 1.09}, "Bader_charges": {"M": 3.16, "X": -1.55, "Y": -1.35, "H": 0.66}, "gap_at_Γ_eV": {"r²SCAN+rVV10": 5.37, "PBE0-D3(BJ)": 7.28}}, "products": {"distances_Å": {"M–X": 3.47, "M–Y": 1.64, "Y–H": 1.82, "X–H": 0.97}, "Bader_charges": {"M": 3.14, "X": -1.47, "Y": -1.38, "H": 0.66}, "Y's_neighbours_Å": "C 1.43, Si 1.64", "gap_at_Γ_eV": {"r²SCAN+rVV10": 6.09, "PBE0-D3(BJ)": 7.89}}, "atoms_about_M_at_the_top_Å": "Si(M) 0.00 0.00 0.00; O 0.79 0.20 1.43; O -0.18 -1.68 0.09; O(Y) 0.65 1.61 -0.57; O(X) 0.92 -0.28 -1.58; C -1.78 0.53 -0.03; H(H) 1.13 0.79 -1.52; H -2.35 -0.01 0.72; H -2.24 0.30 -1.00; H -1.90 1.61 0.14; C 0.82 2.75 0.23; H 0.00 2.84 0.95; H 1.76 2.73 0.79; Si 2.01 -1.20 -2.42; H -1.13 2.63 -1.90; H -0.50 1.50 -3.10; H 0.80 3.64 -0.42; O 3.44 -1.03 -1.73; O 1.52 -2.72 -2.54; H 3.45 1.96 -1.07; O 2.05 -0.47 -3.87", "rates": {"25 °C": {"log10_prefactor_per_s": 12.6, "log10_rate_once_there_per_s": -15.6, "log10_rate_at_1_bar_per_s": -17.4, "its_range_over_the_methods": [-23.1, -17.4], "free_energy_of_reaction_eV": 0.73}, "400 °C": {"log10_prefactor_per_s": 11.7, "log10_rate_once_there_per_s": -0.8, "log10_rate_at_1_bar_per_s": -5.8, "its_range_over_the_methods": [-8.3, -5.8], "free_energy_of_reaction_eV": 1.37}, "900 °C": {"log10_prefactor_per_s": 11.4, "log10_rate_once_there_per_s": 4.3, "log10_rate_at_1_bar_per_s": -1.6, "its_range_over_the_methods": [-3.0, -1.6], "free_energy_of_reaction_eV": 2.16}}}}, {"cell": 2, "atoms_M_and_X": [21, 71], "chosen_for": "being typical", "outcome": "The path has one saddle. The barrier counts from another minimum of the molecule's, which lies 0.05 eV under the path's start.", "over_the_free_gas_and_the_bare_film_eV": {"before the top": {"r²SCAN+rVV10": -0.52, "r²SCAN": -0.23, "rev-vdW-DF2": -0.47, "PBE0-D3(BJ)": -0.49}, "top": {"r²SCAN+rVV10": 1.3, "r²SCAN": 1.67, "rev-vdW-DF2": 1.32, "PBE0-D3(BJ)": 1.43}, "products": {"r²SCAN+rVV10": 0.01, "r²SCAN": 0.4, "rev-vdW-DF2": 0.18, "PBE0-D3(BJ)": 0.08}}, "barrier_eV": {"r²SCAN+rVV10": 1.83, "r²SCAN": 1.9, "rev-vdW-DF2": 1.79, "PBE0-D3(BJ)": 1.91}, "r²SCAN+rVV10": {"zero-point_energies_to_add_eV": {"before the top": 0.06, "top": -0.04, "products": 0.07}, "top's_imaginary_wavenumber_with_the_rest_of_the_film_held_per_cm": 697, "bare_film": {"M's_neighbours_Å": "O 1.61, O 1.62, O 1.62, O 1.63", "X's_neighbours_Å": "Si 1.62, Si 1.64", "angles_at_X_from_M_degrees": [139], "distances_Å": {"M–X": 1.62}, "Bader_charges": {"M": 3.26, "X": -1.65}, "gap_at_Γ_eV": {"r²SCAN+rVV10": 6.23, "PBE0-D3(BJ)": 7.97}}, "before the top": {"distances_Å": {"M–X": 1.62, "M–Y": 4.99, "Y–H": 0.97, "X–H": 4.79}, "Bader_charges": {"M": 3.26, "X": -1.65, "Y": -1.18, "H": 0.62}, "Y's_neighbours_Å": "H 0.97, C 1.42", "gap_at_Γ_eV": {"r²SCAN+rVV10": 5.23, "PBE0-D3(BJ)": 7.18}}, "top": {"distances_Å": {"M–X": 1.95, "M–Y": 1.81, "Y–H": 1.2, "X–H": 1.2}, "Bader_charges": {"M": 3.26, "X": -1.54, "Y": -1.32, "H": 0.64}, "gap_at_Γ_eV": {"r²SCAN+rVV10": 5.89, "PBE0-D3(BJ)": 7.68}}, "products": {"distances_Å": {"M–X": 3.59, "M–Y": 1.63, "Y–H": 1.72, "X–H": 0.98}, "Bader_charges": {"M": 3.26, "X": -1.5, "Y": -1.4, "H": 0.67}, "Y's_neighbours_Å": "C 1.43, Si 1.63", "gap_at_Γ_eV": {"r²SCAN+rVV10": 6.1, "PBE0-D3(BJ)": 7.86}}, "atoms_about_M_at_the_top_Å": "Si(M) 0.00 0.00 0.00; O -1.32 0.73 0.58; O -0.47 -1.18 -1.03; O 0.64 1.04 -1.12; O(Y) 1.25 0.45 1.22; O(X) 0.16 -1.44 1.30; H(H) 0.96 -0.62 1.68; C 2.65 0.68 0.97; H 2.75 1.46 0.22; H 3.13 -0.24 0.60; Si 0.34 -3.06 1.08; O 1.52 -3.35 -0.03; H 3.11 0.99 1.91; H 1.81 3.13 1.25; O -1.05 -3.68 0.56; C 0.82 -3.86 2.66", "rates": {"25 °C": {"log10_prefactor_per_s": 13.3, "log10_rate_once_there_per_s": -17.6, "log10_rate_at_1_bar_per_s": -18.0, "its_range_over_the_methods": [-24.0, -18.0], "free_energy_of_reaction_eV": 0.61}, "400 °C": {"log10_prefactor_per_s": 12.3, "log10_rate_once_there_per_s": -1.3, "log10_rate_at_1_bar_per_s": -5.7, "its_range_over_the_methods": [-8.5, -5.7], "free_energy_of_reaction_eV": 1.28}, "900 °C": {"log10_prefactor_per_s": 12.0, "log10_rate_once_there_per_s": 4.2, "log10_rate_at_1_bar_per_s": -1.4, "its_range_over_the_methods": [-2.9, -1.4], "free_energy_of_reaction_eV": 2.11}}}}, {"cell": 2, "atoms_M_and_X": [21, 76], "chosen_for": "a low top", "outcome": "The path has one saddle. The barrier counts from another minimum of the molecule's, which lies 0.08 eV under the path's start. That minimum was found close by in another search, which may not be among these runs. The products' lowest form is 0.08 eV under the path's own end.", "over_the_free_gas_and_the_bare_film_eV": {"before the top": {"r²SCAN+rVV10": -0.61, "r²SCAN": -0.3, "rev-vdW-DF2": -0.56, "PBE0-D3(BJ)": -0.58}, "top": {"r²SCAN+rVV10": 0.82, "r²SCAN": 1.15, "rev-vdW-DF2": 0.77, "PBE0-D3(BJ)": 0.93}, "products": {"r²SCAN+rVV10": -0.49, "r²SCAN": -0.19, "rev-vdW-DF2": -0.46, "PBE0-D3(BJ)": -0.44}}, "barrier_eV": {"r²SCAN+rVV10": 1.43, "r²SCAN": 1.45, "rev-vdW-DF2": 1.33, "PBE0-D3(BJ)": 1.51}, "r²SCAN+rVV10": {"zero-point_energies_to_add_eV": {"before the top": 0.05, "top": -0.06, "products": 0.05}, "top's_imaginary_wavenumber_with_the_rest_of_the_film_held_per_cm": 637, "bare_film": {"M's_neighbours_Å": "O 1.61, O 1.62, O 1.62, O 1.63", "X's_neighbours_Å": "Si 1.63, Si 1.64", "angles_at_X_from_M_degrees": [134], "distances_Å": {"M–X": 1.63}, "Bader_charges": {"M": 3.26, "X": -1.64}, "gap_at_Γ_eV": {"r²SCAN+rVV10": 6.23, "PBE0-D3(BJ)": 7.97}}, "before the top": {"distances_Å": {"M–X": 1.63, "M–Y": 4.3, "Y–H": 0.97, "X–H": 5.03}, "Bader_charges": {"M": 3.26, "X": -1.64, "Y": -1.18, "H": 0.62}, "Y's_neighbours_Å": "H 0.97, C 1.43", "gap_at_Γ_eV": {"r²SCAN+rVV10": 4.86, "PBE0-D3(BJ)": 6.78}}, "top": {"distances_Å": {"M–X": 1.92, "M–Y": 1.8, "Y–H": 1.31, "X–H": 1.12}, "Bader_charges": {"M": 3.26, "X": -1.56, "Y": -1.32, "H": 0.66}, "gap_at_Γ_eV": {"r²SCAN+rVV10": 5.73, "PBE0-D3(BJ)": 7.6}}, "products": {"distances_Å": {"M–X": 3.79, "M–Y": 1.64, "Y–H": 1.73, "X–H": 0.98}, "Bader_charges": {"M": 3.26, "X": -1.5, "Y": -1.39, "H": 0.67}, "Y's_neighbours_Å": "C 1.45, Si 1.64", "gap_at_Γ_eV": {"r²SCAN+rVV10": 6.01, "PBE0-D3(BJ)": 7.84}}, "atoms_about_M_at_the_top_Å": "Si(M) 0.00 0.00 0.00; O 0.94 1.18 -0.59; O -0.43 0.36 1.55; O 1.02 -1.24 0.43; O(Y) -1.61 0.47 -0.64; O(X) -0.33 -1.02 -1.59; H(H) -1.26 -0.41 -1.55; C -1.89 1.83 -1.04; H -1.47 2.52 -0.30; H -1.44 2.04 -2.02; Si 0.15 -2.54 -2.06; O 1.77 -2.56 -2.03; H -2.97 1.96 -1.08; O -0.50 -3.60 -1.02; H -3.14 0.10 -2.81; H -1.73 -0.13 -3.88; H -3.37 -2.43 -1.54; C -0.40 -2.88 -3.78; C -2.82 -0.05 -3.85", "rates": {"25 °C": {"log10_prefactor_per_s": 13.6, "log10_rate_once_there_per_s": -10.6, "log10_rate_at_1_bar_per_s": -10.6, "its_range_over_the_methods": [-14.7, -8.9], "free_energy_of_reaction_eV": 0.06}, "400 °C": {"log10_prefactor_per_s": 12.5, "log10_rate_once_there_per_s": 1.8, "log10_rate_at_1_bar_per_s": -1.8, "its_range_over_the_methods": [-4.2, -1.3], "free_energy_of_reaction_eV": 0.67}, "900 °C": {"log10_prefactor_per_s": 12.2, "log10_rate_once_there_per_s": 6.1, "log10_rate_at_1_bar_per_s": 1.0, "its_range_over_the_methods": [-0.4, 1.3], "free_energy_of_reaction_eV": 1.44}}}}, {"cell": 3, "atoms_M_and_X": [2, 75], "chosen_for": "being typical", "outcome": "The path has one saddle. The barrier counts from another minimum of the molecule's, which lies 0.11 eV under the path's start.", "over_the_free_gas_and_the_bare_film_eV": {"before the top": {"r²SCAN+rVV10": -0.58, "r²SCAN": -0.24, "rev-vdW-DF2": -0.48, "PBE0-D3(BJ)": -0.49}, "top": {"r²SCAN+rVV10": 1.3, "r²SCAN": 1.64, "rev-vdW-DF2": 1.25, "PBE0-D3(BJ)": 1.42}, "products": {"r²SCAN+rVV10": 0.06, "r²SCAN": 0.38, "rev-vdW-DF2": 0.1, "PBE0-D3(BJ)": 0.11}}, "barrier_eV": {"r²SCAN+rVV10": 1.87, "r²SCAN": 1.88, "rev-vdW-DF2": 1.73, "PBE0-D3(BJ)": 1.92}, "r²SCAN+rVV10": {"zero-point_energies_to_add_eV": {"before the top": 0.05, "top": -0.02, "products": 0.06}, "top's_imaginary_wavenumber_with_the_rest_of_the_film_held_per_cm": 280, "bare_film": {"M's_neighbours_Å": "O 1.61, O 1.61, O 1.62, O 1.62", "X's_neighbours_Å": "Si 1.61, Si 1.62", "angles_at_X_from_M_degrees": [145], "distances_Å": {"M–X": 1.62}, "Bader_charges": {"M": 3.27, "X": -1.64}, "gap_at_Γ_eV": {"r²SCAN+rVV10": 6.12, "PBE0-D3(BJ)": 7.88}}, "before the top": {"distances_Å": {"M–X": 1.62, "M–Y": 5.14, "Y–H": 0.97, "X–H": 5.62}, "Bader_charges": {"M": 3.27, "X": -1.64, "Y": -1.18, "H": 0.61}, "Y's_neighbours_Å": "H 0.97, C 1.43", "gap_at_Γ_eV": {"r²SCAN+rVV10": 5.21, "PBE0-D3(BJ)": 7.15}}, "top": {"distances_Å": {"M–X": 2.0, "M–Y": 1.8, "Y–H": 1.36, "X–H": 1.08}, "Bader_charges": {"M": 3.25, "X": -1.53, "Y": -1.32, "H": 0.65}, "gap_at_Γ_eV": {"r²SCAN+rVV10": 5.74, "PBE0-D3(BJ)": 7.63}}, "products": {"distances_Å": {"M–X": 3.76, "M–Y": 1.63, "Y–H": 1.6, "X–H": 0.99}, "Bader_charges": {"M": 3.26, "X": -1.5, "Y": -1.4, "H": 0.67}, "Y's_neighbours_Å": "C 1.43, Si 1.63", "gap_at_Γ_eV": {"r²SCAN+rVV10": 6.18, "PBE0-D3(BJ)": 7.98}}, "atoms_about_M_at_the_top_Å": "Si(M) 0.00 0.00 0.00; O -0.43 0.12 1.55; O -1.26 -0.17 -1.02; O 0.38 1.57 -0.39; O(Y) 0.29 -1.78 0.00; O(X) 1.97 -0.32 0.16; H(H) 1.55 -1.32 0.23; C 0.25 -2.55 -1.21; H 0.73 -2.01 -2.05; Si -1.68 -0.45 2.42; H -0.79 -2.77 -1.48; Si 3.26 -0.26 -0.86; O 2.46 2.53 0.91; O 2.76 -0.27 -2.39; H 0.79 -3.48 -1.04; H 1.82 -1.73 2.93; H -1.22 -3.88 0.72; O 4.11 1.07 -0.56; O 4.12 -1.58 -0.52", "rates": {"25 °C": {"log10_prefactor_per_s": 12.9, "log10_rate_once_there_per_s": -18.7, "log10_rate_at_1_bar_per_s": -18.8, "its_range_over_the_methods": [-23.8, -17.3], "free_energy_of_reaction_eV": 0.62}, "400 °C": {"log10_prefactor_per_s": 12.0, "log10_rate_once_there_per_s": -2.0, "log10_rate_at_1_bar_per_s": -5.9, "its_range_over_the_methods": [-8.5, -5.6], "free_energy_of_reaction_eV": 1.26}, "900 °C": {"log10_prefactor_per_s": 11.8, "log10_rate_once_there_per_s": 3.7, "log10_rate_at_1_bar_per_s": -1.6, "its_range_over_the_methods": [-3.1, -1.4], "free_energy_of_reaction_eV": 2.05}}}}, {"cell": 3, "atoms_M_and_X": [17, 85], "chosen_for": "a low top and low products", "outcome": "The path has one saddle. The barrier counts from another minimum of the molecule's, which lies 0.17 eV under the path's start.", "over_the_free_gas_and_the_bare_film_eV": {"before the top": {"r²SCAN+rVV10": -0.58, "r²SCAN": -0.24, "rev-vdW-DF2": -0.48, "PBE0-D3(BJ)": -0.49}, "top": {"r²SCAN+rVV10": 0.7, "r²SCAN": 1.03, "rev-vdW-DF2": 0.7, "PBE0-D3(BJ)": 0.8}, "products": {"r²SCAN+rVV10": -0.57, "r²SCAN": -0.27, "rev-vdW-DF2": -0.48, "PBE0-D3(BJ)": -0.51}}, "barrier_eV": {"r²SCAN+rVV10": 1.28, "r²SCAN": 1.27, "rev-vdW-DF2": 1.18, "PBE0-D3(BJ)": 1.3}, "r²SCAN+rVV10": {"zero-point_energies_to_add_eV": {"before the top": 0.05, "top": -0.04, "products": 0.05}, "top's_imaginary_wavenumber_with_the_rest_of_the_film_held_per_cm": 683, "bare_film": {"M's_neighbours_Å": "O 1.61, O 1.63, O 1.63, O 1.63", "X's_neighbours_Å": "Si 1.63, Si 1.65", "angles_at_X_from_M_degrees": [126], "distances_Å": {"M–X": 1.63}, "Bader_charges": {"M": 3.26, "X": -1.64}, "gap_at_Γ_eV": {"r²SCAN+rVV10": 6.12, "PBE0-D3(BJ)": 7.88}}, "before the top": {"distances_Å": {"M–X": 1.63, "M–Y": 4.43, "Y–H": 0.97, "X–H": 4.17}, "Bader_charges": {"M": 3.26, "X": -1.64, "Y": -1.17, "H": 0.61}, "Y's_neighbours_Å": "H 0.97, C 1.43", "gap_at_Γ_eV": {"r²SCAN+rVV10": 5.22, "PBE0-D3(BJ)": 7.16}}, "top": {"distances_Å": {"M–X": 1.98, "M–Y": 1.79, "Y–H": 1.14, "X–H": 1.28}, "Bader_charges": {"M": 3.26, "X": -1.55, "Y": -1.32, "H": 0.64}, "gap_at_Γ_eV": {"r²SCAN+rVV10": 6.05, "PBE0-D3(BJ)": 7.9}}, "products": {"distances_Å": {"M–X": 3.54, "M–Y": 1.63, "Y–H": 2.09, "X–H": 0.97}, "Bader_charges": {"M": 3.25, "X": -1.46, "Y": -1.4, "H": 0.65}, "Y's_neighbours_Å": "C 1.44, Si 1.63", "gap_at_Γ_eV": {"r²SCAN+rVV10": 6.07, "PBE0-D3(BJ)": 7.9}}, "atoms_about_M_at_the_top_Å": "Si(M) 0.00 0.00 0.00; O 0.52 0.86 -1.28; O 1.02 -1.15 0.54; O -1.10 -0.97 -0.78; O(Y) -1.28 0.76 0.99; O(X) 0.84 1.22 1.31; H(H) -0.42 1.33 1.47; C -2.41 1.43 0.38; H -2.09 2.00 -0.50; H -3.14 0.67 0.09; Si 1.64 2.63 1.18; O 1.99 2.88 -0.40; H -2.84 2.10 1.13; O 0.56 3.75 1.69; H -3.34 0.10 2.71; C 3.13 2.71 2.23", "rates": {"25 °C": {"log10_prefactor_per_s": 13.6, "log10_rate_once_there_per_s": -8.1, "log10_rate_at_1_bar_per_s": -8.2, "its_range_over_the_methods": [-12.9, -7.4], "free_energy_of_reaction_eV": 0.0}, "400 °C": {"log10_prefactor_per_s": 12.6, "log10_rate_once_there_per_s": 3.0, "log10_rate_at_1_bar_per_s": -1.0, "its_range_over_the_methods": [-3.4, -1.0], "free_energy_of_reaction_eV": 0.64}, "900 °C": {"log10_prefactor_per_s": 12.3, "log10_rate_once_there_per_s": 6.8, "log10_rate_at_1_bar_per_s": 1.4, "its_range_over_the_methods": [0.0, 1.4], "free_energy_of_reaction_eV": 1.44}}}}], "run_times": ["r²SCAN+rVV10 relaxation of the film alone, in VASP, 3 runs (144 atoms): 359 to 637 s each on 16 vCPUs (AMD EPYC, Intel Xeon).", "a search for the reaction's paths with the learned potential PET-MAD and D3(BJ), 3 runs (150 atoms): 7,811 to 8,836 s each on 8 vCPUs (AMD EPYC).", "r²SCAN+rVV10 search for the saddle and its two sides, in VASP, with the learned potential PET-MAD choosing the steps, 5 runs (150 atoms): 2,009 to 4,333 s each on 16 vCPUs (AMD EPYC).", "r²SCAN+rVV10 relaxation of the products, in VASP, with the learned potential PET-MAD choosing the steps, 5 runs (150 atoms): 259 to 691 s each on 16 vCPUs (AMD EPYC, Intel Xeon).", "single points in r²SCAN+rVV10, then rev-vdW-DF2, then r²SCAN, then PBE0-D3(BJ), in VASP, 19 runs (6 to 150 atoms): 226 to 2,155 s each on 16 vCPUs (AMD EPYC, Intel Xeon).", "r²SCAN+rVV10 vibrations of the reacting atoms, by finite differences, in VASP, 20 runs (144 to 150 atoms): 597 to 4,086 s each on 16 vCPUs (AMD EPYC, Intel Xeon).", "r²SCAN+rVV10 single points with no spin, opposed spins and as a triplet, in VASP, 10 runs (150 atoms): 624 to 1,297 s each on 16 vCPUs (AMD EPYC, Intel Xeon).", "r²SCAN+rVV10 relaxation of the film once the gas is taken out, in VASP, with the learned potential PET-MAD choosing the steps, 5 runs (144 atoms): 283 to 608 s each on 16 vCPUs (AMD EPYC).", "r²SCAN+rVV10 relaxation and vibrations of the free gas, in VASP (6 atoms): 964 s on 16 vCPUs (AMD EPYC)."]}